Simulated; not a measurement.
{"series": "CHCHCHC* → CCHCHC* + H*, on the clean faces of conductors", "what_changes": "the face", "about": "These values are gathered from the members' own records, and the series may have further members that aren't given here. A pair of members is compared in the methods that have both. The methods disagree on it if two put it in opposite orders, each by more than any stated margin, and it's otherwise too close to tell if one is within that margin. Signs are counted likewise. A percentage is null where the mean size is within the margin. Agreement between methods doesn't show that they're right.", "quantities": [{"quantity": "the reaction's energy, in eV", "methods_and_checks": ["Plane-wave PAW DFT. rev-vdW-DF2 made the structures and vibrations, from starts that learned potentials proposed, and r²SCAN+rVV10, optB88-vdW and RPBE are single points on those structures. optB88-vdW is close kin to rev-vdW-DF2, so their agreement shows little, and RPBE has no dispersion, so it binds large fragments too weakly. A star marks what is adsorbed. Each fragment is alone in its cell on a clean face, where a film that grows is crowded and rough. Energies are electronic, with no zero-point energy unless they say so. Against 9 binding energies of H, O and small molecules on Ru, Rh and Ir, derived from measurements, the mean absolute error was 0.33 eV (29% of the mean size) in rev-vdW-DF2, 0.49 (43%) in r²SCAN+rVV10, 0.33 (29%) in optB88-vdW and 0.29 (25%) in RPBE. In rev-vdW-DF2, all of them were too strong. RPBE's error is mostly that of NH₃ and two alkanes, which it binds too weakly or not at all. In rev-vdW-DF2, 7 differences between them of over 0.2 eV (0.61 on average) were 25% off, and 100% had the right sign. So rev-vdW-DF2 missed our pass mark (0.2 eV and 25%, with differences under 50% off and 85% right in sign). Trends between faces are barely tested. No measured case had a halogen, a precursor or a large ligand, or was on Mo or a compound."], "members": [{"member": "C49-TiSi₂(021)", "rev-vdW-DF2": 0.05, "r²SCAN+rVV10": -0.16, "optB88-vdW": 0.01, "RPBE": -0.06}, {"member": "C54-TiSi₂(111)", "note": "CHCHCHC* moves an atom of the slab by 0.76 Å, so it doesn't simply lie on the face as that was cut. CCHCHC* moves an atom of the slab by 0.94 Å, so it doesn't simply lie on the face as that was cut.", "rev-vdW-DF2": 0.3, "r²SCAN+rVV10": 0.31, "optB88-vdW": 0.35, "RPBE": 0.46}, {"member": "C54-TiSi₂(131)", "rev-vdW-DF2": 0.52, "r²SCAN+rVV10": 0.62, "optB88-vdW": 0.52, "RPBE": 0.6}, {"member": "Co(0001)", "note": "CCHCHC* changes the cell's moment by -4.0 μB in rev-vdW-DF2, but by -1.8 in r²SCAN+rVV10, so their magnetic states may differ.", "rev-vdW-DF2": -0.09, "r²SCAN+rVV10": 0.06, "optB88-vdW": -0.07, "RPBE": -0.03}, {"member": "Ir(100)", "rev-vdW-DF2": -0.2, "r²SCAN+rVV10": -0.32, "optB88-vdW": -0.15, "RPBE": -0.16}, {"member": "Ir(111)", "rev-vdW-DF2": -0.28, "r²SCAN+rVV10": -0.36, "optB88-vdW": -0.21, "RPBE": -0.22}, {"member": "Ir(211)", "rev-vdW-DF2": -0.09, "r²SCAN+rVV10": -0.11, "optB88-vdW": 0.02, "RPBE": -0.05}, {"member": "IrAl(110)", "rev-vdW-DF2": -0.31, "r²SCAN+rVV10": -0.38, "optB88-vdW": -0.21, "RPBE": -0.19}, {"member": "Mo(110)", "rev-vdW-DF2": -0.3, "r²SCAN+rVV10": -0.38, "optB88-vdW": -0.29, "RPBE": -0.31}, {"member": "NbSi₂(10-12)", "rev-vdW-DF2": 0.06, "r²SCAN+rVV10": -0.05, "optB88-vdW": 0.1, "RPBE": 0.19}, {"member": "Ni(111)", "rev-vdW-DF2": -0.07, "r²SCAN+rVV10": -0.01, "optB88-vdW": -0.05, "RPBE": -0.03}, {"member": "NiAl(110)", "rev-vdW-DF2": 0.29, "r²SCAN+rVV10": 0.2, "optB88-vdW": 0.4, "RPBE": 0.31}, {"member": "Ni₂Al₃(10-11)", "rev-vdW-DF2": 0.36, "r²SCAN+rVV10": 0.25, "optB88-vdW": 0.38, "RPBE": 0.46}, {"member": "Pt(111)", "rev-vdW-DF2": -0.17, "r²SCAN+rVV10": -0.39, "optB88-vdW": 0.06, "RPBE": 0.11}, {"member": "Rh(100)", "rev-vdW-DF2": -0.41, "r²SCAN+rVV10": -0.52, "optB88-vdW": -0.32, "RPBE": -0.34}, {"member": "Rh(111)", "rev-vdW-DF2": -0.25, "r²SCAN+rVV10": -0.31, "optB88-vdW": -0.21, "RPBE": -0.23}, {"member": "Rh(211)", "rev-vdW-DF2": -0.11, "r²SCAN+rVV10": -0.21, "optB88-vdW": 0.01, "RPBE": 0.0}, {"member": "Ru(0001)", "rev-vdW-DF2": -0.25, "r²SCAN+rVV10": -0.27, "optB88-vdW": -0.21, "RPBE": -0.23}, {"member": "Ru(10-11)", "rev-vdW-DF2": -0.44, "r²SCAN+rVV10": -0.53, "optB88-vdW": -0.38, "RPBE": -0.38}, {"member": "RuAl(110)", "rev-vdW-DF2": -0.41, "r²SCAN+rVV10": -0.5, "optB88-vdW": -0.35, "RPBE": -0.35}, {"member": "TiN(100)", "rev-vdW-DF2": 1.04, "r²SCAN+rVV10": 1.05, "optB88-vdW": 1.11, "RPBE": 1.35}, {"member": "W(110)", "rev-vdW-DF2": -0.36, "r²SCAN+rVV10": -0.47, "optB88-vdW": -0.36, "RPBE": -0.38}, {"member": "hexagonal MoSi₂(10-11)", "rev-vdW-DF2": 0.12, "r²SCAN+rVV10": 0.11, "optB88-vdW": 0.04, "RPBE": 0.33}, {"member": "tetragonal MoSi₂(110)", "rev-vdW-DF2": 0.03, "r²SCAN+rVV10": -0.01, "optB88-vdW": 0.05, "RPBE": 0.23}, {"member": "γ-TiAl(110)", "rev-vdW-DF2": -0.34, "r²SCAN+rVV10": -0.37, "optB88-vdW": -0.35, "RPBE": -0.25}, {"member": "θ-CuAl₂(001)", "rev-vdW-DF2": 0.59, "r²SCAN+rVV10": 0.81, "optB88-vdW": 0.43, "RPBE": 0.46}], "agreement": {"margin": 0.05, "all methods but RPBE": {"on_each_member's_sign": {"agree": 17, "disagree": 2, "too_close_to_tell": 7}, "on_each_pair's_order": {"agree": 250, "disagree": 16, "too_close_to_tell": 59}}, "all methods": {"on_each_member's_sign": {"agree": 17, "disagree": 2, "too_close_to_tell": 7}, "on_each_pair's_order": {"agree": 244, "disagree": 21, "too_close_to_tell": 60}}, "r²SCAN+rVV10 against rev-vdW-DF2": {"on_each_member's_sign": {"agree": 21, "disagree": 1, "too_close_to_tell": 4}, "on_each_pair's_order": {"agree": 275, "disagree": 7, "too_close_to_tell": 43}, "mean_difference": -0.0469, "mean_absolute_difference_as_percent_of_the_mean_size": 31.2, "mean_absolute_difference_in_changes_between_members_as_percent_of_their_mean_size": 27.0}, "optB88-vdW against rev-vdW-DF2": {"on_each_member's_sign": {"agree": 19, "disagree": 1, "too_close_to_tell": 6}, "on_each_pair's_order": {"agree": 266, "disagree": 4, "too_close_to_tell": 55}, "mean_difference": 0.04, "mean_absolute_difference_as_percent_of_the_mean_size": 21.8, "mean_absolute_difference_in_changes_between_members_as_percent_of_their_mean_size": 19.5}, "RPBE against rev-vdW-DF2": {"on_each_member's_sign": {"agree": 19, "disagree": 1, "too_close_to_tell": 6}, "on_each_pair's_order": {"agree": 272, "disagree": 7, "too_close_to_tell": 46}, "mean_difference": 0.0773, "mean_absolute_difference_as_percent_of_the_mean_size": 34.3, "mean_absolute_difference_in_changes_between_members_as_percent_of_their_mean_size": 28.1}}}, {"quantity": "the barrier, as the rise from the reactants to the highest of them, the top and the products, in eV", "methods_and_checks": ["Plane-wave PAW DFT. rev-vdW-DF2 made the structures and vibrations, from starts that learned potentials proposed, and r²SCAN+rVV10, optB88-vdW and RPBE are single points on those structures. optB88-vdW is close kin to rev-vdW-DF2, so their agreement shows little, and RPBE has no dispersion, so it binds large fragments too weakly. A star marks what is adsorbed. Each fragment is alone in its cell on a clean face, where a film that grows is crowded and rough. Energies are electronic, with no zero-point energy unless they say so. Against 15 barriers of small molecules on Ru, Rh, Ir and NiAl, derived from measurements (three are those of functionals that match molecular beams, one of them RPBE), the mean absolute error was 0.41 eV (46% of the mean size) in rev-vdW-DF2, 0.50 (55%) in r²SCAN+rVV10, 0.35 (39%) in optB88-vdW and 0.16 (18%) in RPBE. On average rev-vdW-DF2 put the 7 from the gas 0.56 eV (77%) too low, the 5 splittings on the surface 0.29 eV (31%) too low and the 3 recombinations 0.28 eV (22%) too high. In rev-vdW-DF2, 29 differences between them of over 0.2 eV (0.87 on average) were 58% off, and 86% had the right sign. So rev-vdW-DF2 missed our pass mark (0.2 eV and 25%, with differences under 50% off and 85% right in sign). RPBE met it. Trends between faces are barely tested. No measured case had a halogen, a precursor or a large ligand, or was on Mo or a silicide."], "members": [{"member": "C49-TiSi₂(021)", "rev-vdW-DF2": 0.71, "r²SCAN+rVV10": 0.75, "optB88-vdW": 0.76, "RPBE": 0.76}, {"member": "C54-TiSi₂(111)", "note": "CHCHCHC* moves an atom of the slab by 0.76 Å, so it doesn't simply lie on the face as that was cut. CCHCHC* moves an atom of the slab by 0.94 Å, so it doesn't simply lie on the face as that was cut.", "rev-vdW-DF2": 1.12, "r²SCAN+rVV10": 1.17, "optB88-vdW": 1.22, "RPBE": 1.14}, {"member": "C54-TiSi₂(131)", "rev-vdW-DF2": 1.0, "r²SCAN+rVV10": 1.13, "optB88-vdW": 1.06, "RPBE": 1.09}, {"member": "Co(0001)", "note": "CCHCHC* changes the cell's moment by -4.0 μB in rev-vdW-DF2, but by -1.8 in r²SCAN+rVV10, so their magnetic states may differ. The top changes the cell's moment by -4.3 μB in rev-vdW-DF2, but by -1.9 in r²SCAN+rVV10, so their magnetic states may differ.", "rev-vdW-DF2": 0.42, "r²SCAN+rVV10": 0.59, "optB88-vdW": 0.45, "RPBE": 0.5}, {"member": "Ir(100)", "rev-vdW-DF2": 0.56, "r²SCAN+rVV10": 0.51, "optB88-vdW": 0.61, "RPBE": 0.59}, {"member": "Ir(111)", "rev-vdW-DF2": 0.32, "r²SCAN+rVV10": 0.27, "optB88-vdW": 0.43, "RPBE": 0.39}, {"member": "Ir(211)", "rev-vdW-DF2": 0.61, "r²SCAN+rVV10": 0.64, "optB88-vdW": 0.73, "RPBE": 0.65}, {"member": "IrAl(110)", "rev-vdW-DF2": 0.34, "r²SCAN+rVV10": 0.28, "optB88-vdW": 0.46, "RPBE": 0.45}, {"member": "Mo(110)", "rev-vdW-DF2": 0.65, "r²SCAN+rVV10": 0.66, "optB88-vdW": 0.7, "RPBE": 0.66}, {"member": "NbSi₂(10-12)", "rev-vdW-DF2": 0.81, "r²SCAN+rVV10": 0.95, "optB88-vdW": 0.86, "RPBE": 0.9}, {"member": "Ni(111)", "rev-vdW-DF2": 0.52, "r²SCAN+rVV10": 0.53, "optB88-vdW": 0.57, "RPBE": 0.59}, {"member": "NiAl(110)", "rev-vdW-DF2": 0.77, "r²SCAN+rVV10": 0.76, "optB88-vdW": 0.86, "RPBE": 0.8}, {"member": "Ni₂Al₃(10-11)", "rev-vdW-DF2": 1.67, "r²SCAN+rVV10": 1.73, "optB88-vdW": 1.68, "RPBE": 1.77}, {"member": "Pt(111)", "rev-vdW-DF2": 0.46, "r²SCAN+rVV10": 0.29, "optB88-vdW": 0.71, "RPBE": 0.77}, {"member": "Rh(100)", "rev-vdW-DF2": 0.32, "r²SCAN+rVV10": 0.28, "optB88-vdW": 0.41, "RPBE": 0.38}, {"member": "Rh(111)", "rev-vdW-DF2": 0.33, "r²SCAN+rVV10": 0.3, "optB88-vdW": 0.38, "RPBE": 0.36}, {"member": "Rh(211)", "rev-vdW-DF2": 0.74, "r²SCAN+rVV10": 0.77, "optB88-vdW": 0.82, "RPBE": 0.65}, {"member": "Ru(0001)", "rev-vdW-DF2": 0.32, "r²SCAN+rVV10": 0.32, "optB88-vdW": 0.35, "RPBE": 0.33}, {"member": "Ru(10-11)", "rev-vdW-DF2": 0.45, "r²SCAN+rVV10": 0.48, "optB88-vdW": 0.47, "RPBE": 0.45}, {"member": "RuAl(110)", "rev-vdW-DF2": 0.19, "r²SCAN+rVV10": 0.25, "optB88-vdW": 0.25, "RPBE": 0.28}, {"member": "TiN(100)", "rev-vdW-DF2": 1.41, "r²SCAN+rVV10": 1.48, "optB88-vdW": 1.53, "RPBE": 1.84}, {"member": "W(110)", "rev-vdW-DF2": 0.63, "r²SCAN+rVV10": 0.68, "optB88-vdW": 0.65, "RPBE": 0.67}, {"member": "hexagonal MoSi₂(10-11)", "note": "The top moves an atom of the slab by 1.09 Å, so it doesn't simply lie on the face as that was cut. ", "rev-vdW-DF2": 1.03, "r²SCAN+rVV10": 1.05, "optB88-vdW": 1.01, "RPBE": 1.17}, {"member": "tetragonal MoSi₂(110)", "rev-vdW-DF2": 0.77, "r²SCAN+rVV10": 0.81, "optB88-vdW": 0.85, "RPBE": 0.97}, {"member": "γ-TiAl(110)", "rev-vdW-DF2": 0.61, "r²SCAN+rVV10": 0.65, "optB88-vdW": 0.65, "RPBE": 0.67}, {"member": "θ-CuAl₂(001)", "rev-vdW-DF2": 1.33, "r²SCAN+rVV10": 1.5, "optB88-vdW": 1.32, "RPBE": 1.36}], "agreement": {"margin": 0.05, "all methods but RPBE": {"on_each_member's_sign": {"agree": 26, "disagree": 0}, "on_each_pair's_order": {"agree": 263, "disagree": 8, "too_close_to_tell": 54}}, "all methods": {"on_each_member's_sign": {"agree": 26, "disagree": 0}, "on_each_pair's_order": {"agree": 254, "disagree": 15, "too_close_to_tell": 56}}, "r²SCAN+rVV10 against rev-vdW-DF2": {"on_each_member's_sign": {"agree": 26, "disagree": 0}, "on_each_pair's_order": {"agree": 278, "disagree": 2, "too_close_to_tell": 45}, "mean_difference": 0.0285, "mean_absolute_difference_as_percent_of_the_mean_size": 8.6, "mean_absolute_difference_in_changes_between_members_as_percent_of_their_mean_size": 19.8}, "optB88-vdW against rev-vdW-DF2": {"on_each_member's_sign": {"agree": 26, "disagree": 0}, "on_each_pair's_order": {"agree": 281, "disagree": 4, "too_close_to_tell": 40}, "mean_difference": 0.0654, "mean_absolute_difference_as_percent_of_the_mean_size": 9.7, "mean_absolute_difference_in_changes_between_members_as_percent_of_their_mean_size": 13.7}, "RPBE against rev-vdW-DF2": {"on_each_member's_sign": {"agree": 26, "disagree": 0}, "on_each_pair's_order": {"agree": 276, "disagree": 8, "too_close_to_tell": 41}, "mean_difference": 0.0808, "mean_absolute_difference_as_percent_of_the_mean_size": 12.6, "mean_absolute_difference_in_changes_between_members_as_percent_of_their_mean_size": 23.6}}}]}